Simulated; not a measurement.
{"formula": "MnCoZnGa", "space_group": "I-42m", "property": "relaxed structure and formation energy", "method": {"name": "r²SCAN", "program": "dft", "known_error": "On magnetic metals in our tests, it missed measured formation enthalpies by 0.08 eV per atom and volumes by 2% on average. Its competing phases and elements may have used any of our builds. Put on one zero, their energies agreed within 0.13 meV per atom in nine of ten, but about one magnetic run in fifty ended in another state."}, "notes": ["A learned potential took the relaxation's first steps, and DFT finished it. No distortion of lower symmetry was looked for, except any that an order of spins or orbitals brings, so the crystal may be unstable against one.", "The hull is built from a list of measured and predicted phases of these elements, in the same method. Most of those were relaxed by a learned potential and then loosely by DFT, which in a few left the potential's cell as it was.", "In our tests the cohesive energies of 22 transition metals missed by 0.4 eV per atom on average, and a compound carries its elements' errors in proportion.", "The states at the Fermi level are averaged over about 0.1 eV.", "A label such as Mn1 counts that element's sites, in the structure's order.", "Our list of phases has no other structure of this formula, so none was compared.", "r²SCAN puts the magnetic metals Cr, Fe and Co too low in energy beside many of their compounds, so one that has been made can seem unstable, most of all where that element is among its competing phases. In our tests, the formation energies of CoSb, Co₂P, Zr₂Co, HfCo₂, FeGe, FeSi and Cr₃Si lay about 0.1 to 0.2 eV per atom above measured ones, but those of Pt's alloys with Cr or Fe (CrPt₃, FePt, FePt₃ and Fe₃Pt) lay about as far below.", "r²SCAN can give a metal moments that are too large, or that the real one lacks, and can choose the wrong order."], "values": {"formation_energy_eV_per_atom": -0.124, "energy_above_hull_meV_per_atom": 77, "cohesive_energy_eV_per_atom": 3.19, "band_gap_eV": 0.0, "states_at_fermi_level_per_eV_per_atom": 0.35, "unenhanced_sommerfeld_coefficient_mJ_per_K2_per_mol_of_atoms": 0.83, "density_g_per_cm3": 8.05, "volume_Å3_per_atom": 12.85, "magnetic_order": "ferrimagnetic", "kind_of_order_is_decided_in_this_method": true, "net_moment_μB_per_formula_unit": 4.03, "dimensions_of_bonding": 3, "is_polar": false, "nearest_neighbours_Å": {"Co–Zn": 2.51, "Co–Ga": 2.52, "Mn–Ga": 2.52}, "neighbours": {"Mn1 and Mn2": "4 Zn at 2.53 to 2.59 Å, 4 Ga at 2.52 to 2.59 Å and 6 Co at 2.71 to 3.01 Å", "Co1": "4 Zn at 2.61 Å, 4 Ga at 2.61 Å and 6 Mn (2 at 2.71 and 4 at 3.01 Å)", "Co2": "4 Zn at 2.51 Å, 4 Ga at 2.52 Å and 6 Mn (2 at 2.98 and 4 at 3.01 Å)", "Co3": "4 Ga at 2.55 Å, 4 Zn at 2.55 Å and 6 Mn (2 at 2.84 and 4 at 3.01 Å)", "Zn": "4 Co (1 at 2.51, 2 at 2.55 and 1 at 2.61 Å), 4 Mn (1 at 2.53, 2 at 2.56 and 1 at 2.59 Å) and 4 Ga (1 at 2.83, 1 at 2.86 and 2 at 2.93 Å)", "Ga": "4 Co (1 at 2.52, 2 at 2.55 and 1 at 2.61 Å), 4 Mn (1 at 2.52, 2 at 2.56 and 1 at 2.59 Å) and 4 Zn (1 at 2.83, 1 at 2.86 and 2 at 2.93 Å)"}, "lowest_mixture_of_other_formulas": [{"formula": "Mn2CoGa", "space_group": "Cmcm", "share_of_atoms": 0.47, "formation_energy_eV_per_atom": -0.277, "structure_is_from": "our own calculations"}, {"formula": "Co2Zn11", "space_group": "I-43m", "share_of_atoms": 0.235, "formation_energy_eV_per_atom": -0.065, "structure_is_from": "the Materials Project"}, {"formula": "CoZnGa2", "space_group": "P4_2/mnm", "share_of_atoms": 0.205, "formation_energy_eV_per_atom": -0.173, "structure_is_from": "our own calculations"}, {"formula": "MnCo3Ga2", "space_group": "P-3m1", "share_of_atoms": 0.09, "formation_energy_eV_per_atom": -0.219, "structure_is_by_analogy": true}], "energy_above_that_mixture_meV_per_atom": 77}, "structure": {"cell": {"a": 6.01, "c": 11.38}, "sites": [["Mn", "4c", 0, 0.5, 0], ["Mn", "4e", 0, 0, 0.2377], ["Co", "2a", 0, 0, 0], ["Co", "2b", 0, 0, 0.5], ["Co", "4d", 0, 0.5, 0.25], ["Zn", "8i", 0.2435, 0.2435, 0.3745], ["Ga", "8i", 0.2435, 0.2435, 0.6258]], "relaxed_in": "r²SCAN", "before_relaxation": {"source": "a calculated one from the Open Quantum Materials Database", "space_group": "F-43m", "cell": {"a": 5.879}, "sites": [["Mn", "4a", 0, 0, 0], ["Co", "4b", 0.5, 0.5, 0.5], ["Zn", "4c", 0.25, 0.25, 0.25], ["Ga", "4d", 0.75, 0.75, 0.75]]}}, "notes_on_the_results": {"notes": ["The crystal's relaxation began in space group F-43m with 4 atoms in the primitive cell, and didn't keep that symmetry.", "The formation energy is relative to antiferromagnetic δ-Mn (lower in r²SCAN than its usual form), ferromagnetic fcc Co (lower in r²SCAN than its usual form), hcp Zn and α-Ga."]}, "run_times": {"relaxation_and_ground_state": ["The learned potential PET-OMat, first guess at the structure, which DFT may not use (4 atoms): 10 s on 4 vCPUs (AMD EPYC).", "r²SCAN single point, 9 runs (spin-polarised): from 6 s (4 atoms, 6×6×6 k-mesh) to 29 s (8 atoms, 768 k-points) on 4 vCPUs (AMD EPYC), summing to 2.0 min.", "r²SCAN single point, 3 runs (16 atoms, spin-polarised): from 16 s (256 k-points, light settings) to 30 s (432 k-points) on 16 vCPUs (AMD EPYC), summing to 69 s.", "r²SCAN relaxation, 2 runs (4 atoms, 9×9×9 k-mesh, spin-polarised, 5 steps): 8 to 16 s each on 4 vCPUs (AMD EPYC).", "r²SCAN relaxation, 6 runs (spin-polarised): from 9 s (8 atoms, 360 k-points, 4 steps) to 41 s (16 atoms, 200 k-points, 8 steps) on 16 vCPUs (AMD EPYC), summing to 99 s.", "r²SCAN single point (16 atoms, 256 k-points, spin-polarised, light settings): 3.2 min on 16 vCPUs (AMD EPYC).", "r²SCAN single point with band energies (16 atoms, 432 k-points, bands at 105 k-points, spin-polarised): 52 s on 16 vCPUs (AMD EPYC).", "Together these used 2.0 vCPU-hours."]}}